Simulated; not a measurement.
{"formula": "Hf4AuZn", "space_group": "P4/mmm", "property": "electric field gradients and quadrupole couplings", "method": {"name": "r²SCAN", "program": "dft", "known_error": "These runs use's own PAW data, which differ from the ground state's."}, "notes": ["The gradients are for atoms at rest. Vzz is the tensor's principal value of largest size. A coupling is the size of eQVzz/h, for the isotope's tabulated quadrupole moment Q (Stone, IAEA, INDC(NDS)-0833, 2021). A site's number counts its element's sites in the structure's order.", "Spin–orbit coupling is left out, which can move the gradients at and beside Hf and Au. In our tests it moved some heavy elements' by next to nothing, and Bi's in Bi₂Se₃ by over half."], "caution": "Some of these results are doubtful; see the notes after them.", "values": {"sites": {"Hf1": {"Vzz_1e21_V_per_m2": 2.97, "asymmetry": 0.0, "isotope": "177Hf", "quadrupole_coupling_size_MHz": 242, "highest_NQR_line_MHz": 51.9}, "Hf2": {"Vzz_1e21_V_per_m2": 2.28, "asymmetry": 0.0, "isotope": "177Hf", "quadrupole_coupling_size_MHz": 186, "highest_NQR_line_MHz": 39.8}, "Au": {"Vzz_1e21_V_per_m2": -22.8, "asymmetry": 0.0, "Vzz_axis": "along c", "isotope": "197Au", "quadrupole_coupling_size_MHz": 301, "highest_NQR_line_MHz": 151}, "Zn": {"Vzz_1e21_V_per_m2": -1.78, "asymmetry": 0.0, "isotope": "67Zn", "quadrupole_coupling_size_MHz": 5.25, "highest_NQR_line_MHz": 1.57}}}, "structure": {"cell": {"a": 3.235, "c": 11.401}, "sites": [["Hf", "2g", 0, 0, 0.3453], ["Hf", "2h", 0.5, 0.5, 0.1655], ["Au", "1a", 0, 0, 0], ["Zn", "1d", 0.5, 0.5, 0.5]], "relaxed_in": "r²SCAN", "starting_structure": "a guess, made by putting other elements into a structure that a learned potential had relaxed, and scaling its cell"}, "ground_state": {"method": "r²SCAN", "program": "dft", "energy_above_hull_meV_per_atom": 0, "magnetic_order": "none"}, "notes_on_the_results": {"notes": ["By Löwdin's projections in the DFT code, Au's d orbitals hold 9.54 electrons, and dxy + dx²−y² − (dxz + dyz)/2 − dz² is +0.01, with z along the axis of Vzz. These counts move charge from anions to cations, so they compare only between sites with like neighbours, and to about 0.03 electron. A positive imbalance makes Vzz more positive, but uneven p orbitals, which aren't counted, often outweigh it.", "The gradient at Au is less sure than the known error says. Those of linear gold(I) were 11 to 38% too small, and those of square-planar gold(III) up to 1.9 mm/s off, most of all where the measured one is near zero.", "At Hf1, Hf2 and Zn, a coarser mesh of k-points may change the gradient by up to a quarter, or by 0.04 × 10²¹ V/m² where it is small."]}, "run_times": {"this_property": ["r²SCAN single point with electric field gradients (6 atoms, 3,240 k-points): 1.8 min on 4 vCPUs (Intel Xeon).", "r²SCAN single point with electric field gradients on a coarser k-mesh as a check (6 atoms, 1,536 k-points): 28 s on 4 vCPUs (Intel Xeon).", "r²SCAN single point (6 atoms, 726 k-points): 27 s on 4 vCPUs (AMD EPYC).", "Together these used 11 vCPU-minutes."]}}